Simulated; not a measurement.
{"formula": "MgGa2SnN4", "space_group": "I-42m", "property": "elastic stiffness", "method": {"name": "r²SCAN, from the stresses under strains of about 1% with the atoms relaxed, at 0 K", "program": "dft", "known_error": "In our tests of r²SCAN on semiconductors and insulators without moments, the bulk modulus was typically 6% from the measured one (167 crystals), and the shear modulus 4%, mostly too high (57)."}, "notes": ["The constants are the independent ones, in Voigt's notation, with x along a and y in the plane of a and b.", "The first three moduli are a polycrystal's, as Hill's means of Reuss's and Voigt's bounds, and they give the sound speeds and the Debye temperature. The hydrostatic bulk modulus is a single crystal's, in the limit of zero pressure. The minimum conductivity is Cahill's estimate of what vibrations alone would carry in the same solid fully disordered, at high temperature, and isn't the crystal's.", "An elastically stable crystal can still have unstable vibrations.", "The values leave out spin–orbit coupling.", "The remaining notes are on the crystal's structure and ground state.", "The gap in r²SCAN is typically 20 to 30% too narrow, by our tests."], "values": {"bulk_modulus_GPa": 163, "shear_modulus_GPa": 84.0, "young_modulus_GPa": 215, "poisson_ratio": 0.28, "elastically_stable": true, "elastic_constants_GPa": {"C11": 221, "C12": 132, "C13": 132, "C33": 235, "C44": 123, "C66": 127}, "density_g_per_cm3": 5.59, "hydrostatic_bulk_modulus_GPa": 163, "bulk_modulus_bounds_GPa": [163, 163], "shear_modulus_bounds_GPa": [74.7, 93.4], "universal_anisotropy_index": 1.2, "bulk_over_shear_modulus": 1.94, "young_moduli_along_x_y_z_GPa": [124, 124, 136], "linear_compressibilities_along_x_y_z_per_TPa": [2.15, 2.15, 1.84], "longitudinal_sound_speed_km_per_s": 7.02, "transverse_sound_speed_km_per_s": 3.88, "mean_sound_speed_km_per_s": 4.32, "debye_temperature_K": 553, "minimum_lattice_thermal_conductivity_W_per_m_K": 1.5}, "structure": {"cell": {"a": 4.642, "c": 9.333}, "sites": [["Mg", "2a", 0, 0, 0], ["Ga", "4d", 0, 0.5, 0.25], ["Sn", "2b", 0, 0, 0.5], ["N", "8i", 0.2499, 0.2499, 0.1336]], "relaxed_in": "r²SCAN", "starting_structure": "a calculated one from the Alexandria database"}, "ground_state": {"method": "r²SCAN", "program": "dft", "energy_above_hull_meV_per_atom": 44, "magnetic_order": "none"}, "run_times": {"this_property": ["r²SCAN relaxation in a fixed cell for the elastic constants, 4 runs (8 atoms, 200 k-points): from 16 s (4 steps) to 32 s (5 steps) on 4 vCPUs (Intel Xeon 6975P-C), summing to 95 s."]}}